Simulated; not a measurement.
{"formula": "BiTaO4", "space_group": "I4_1/a", "property": "Seebeck coefficient against doping and temperature", "of": {"carriers": "holes"}, "method": {"name": "Boltzmann equation at a constant relaxation time, on r²SCAN's bands with spin–orbit coupling", "program": "The DFT code and BoltzTraP2 26.3.1", "known_error": "In our only tests with gaps over 1 eV in r²SCAN, on three oxides and TiCoSb, whose gaps reach 2.2 eV, it fell short of all 14 measured coefficients, typically by a third."}, "notes": ["BoltzTraP2 interpolated the bands from 233 k-points that symmetry leaves distinct, and misses further points near the edges by about 1 meV.", "Each mass is that of one parabolic band with as many holes and the same conductivity or Seebeck coefficient.", "The values without an axis are for grains of all orientations side by side.", "While one sign of carrier conducts, the coefficient depends on how the relaxation time changes with energy, and not on its length. The second set of values has scattering in proportion to the density of states, which in doped crystals missed measurements by more, nearly always falling short, and sometimes had the wrong sign.", "Doping only moves the Fermi level in the static crystal's bands, which is crude at 10²¹ per cm³. Phonon drag and polarons are left out, and whether the crystal can be so doped or so heated isn't calculated.", "The remaining notes are on the crystal's structure and ground state.", "With spin–orbit coupling a gap in r²SCAN is usually too narrow, so it needn't be nearer the real one than the gap without."], "caution": "Some of these results are doubtful; see the notes after them.", "structure": {"origin_choice": 2, "cell": {"a": 5.324, "c": 11.322}, "sites": [["Bi", "4a", 0, 0.25, 0.125], ["Ta", "4b", 0, 0.25, 0.625], ["O", "16f", 0.1718, 0.0073, 0.7137]], "relaxed_in": "r²SCAN", "starting_structure": "a calculated one from the Alexandria database"}, "values": {"net_doping_per_cm3": [1e+18, 1e+19, 1e+20, 1e+21], "seebeck_coefficient_microvolt_per_K": {"300 K": [678, 480, 283, 102], "600 K": [751, 552, 354, 163], "900 K": [790, 592, 393, 198]}, "seebeck_coefficient_with_scattering_by_density_of_states_microvolt_per_K": {"300 K": [647, 449, 257, 99], "600 K": [734, 536, 339, 150], "900 K": [775, 576, 378, 184]}, "seebeck_coefficient_by_axis_microvolt_per_K": {"a": {"300 K": [679, 481, 284, 104], "600 K": [752, 554, 356, 165], "900 K": [791, 593, 395, 199]}, "c": {"300 K": [662, 464, 267, 82], "600 K": [727, 529, 331, 139], "900 K": [767, 568, 370, 176]}}, "conductivity_over_relaxation_time_1e18_per_ohm_m_s": {"300 K": [0.017, 0.17, 1.7, 15], "600 K": [0.016, 0.16, 1.6, 15], "900 K": [0.015, 0.15, 1.5, 15]}, "conductivity_over_relaxation_time_by_axis_1e18_per_ohm_m_s": {"a": {"300 K": [0.024, 0.24, 2.4, 21], "600 K": [0.022, 0.22, 2.2, 21], "900 K": [0.021, 0.21, 2.1, 21]}, "c": {"300 K": [0.0041, 0.041, 0.4, 3.1], "600 K": [0.0032, 0.032, 0.31, 2.7], "900 K": [0.0027, 0.027, 0.27, 2.5]}}, "fermi_level_below_the_valence_band_top_eV": {"300 K": [-0.14, -0.08, -0.02, 0.07], "600 K": [-0.34, -0.22, -0.1, 0.05], "900 K": [-0.55, -0.37, -0.19, 0.02]}, "conductivity_mass_in_electron_masses": {"300 K": [1.6, 1.6, 1.7, 1.9], "600 K": [1.8, 1.8, 1.8, 1.9], "900 K": [1.9, 1.9, 1.9, 1.9]}, "seebeck_mass_in_electron_masses": {"300 K": [4.2, 4.2, 4.1, 3.7], "600 K": [3.7, 3.7, 3.6, 3.5], "900 K": [3.3, 3.3, 3.3, 3.1]}, "highest_power_factor_over_relaxation_time_1e10_W_per_m_K2_s": {"300 K": 19, "600 K": 40, "900 K": 57}, "doping_at_that_power_factor_per_cm3": {"300 K": 4e+20, "600 K": 1e+21, "900 K": 1e+21}, "seebeck_coefficient_at_that_power_factor_microvolt_per_K": {"300 K": 166, "600 K": 163, "900 K": 198}, "gap_of_these_bands_eV": 3.23}, "ground_state": {"method": "r²SCAN", "program": "dft", "energy_above_hull_meV_per_atom": 66, "magnetic_order": "none"}, "notes_on_the_results": {"notes": ["The bands have a gap of 3.23 eV, against a gap of 3.81 eV without spin–orbit coupling.", "Within 0.3 eV of their top, the valence bands have maxima at a point near k = (0.43, 0.38, 0) (4 valleys). Here k is in the reciprocal axes of the conventional cell. Valleys with a barrier of under 15 meV between them count as one.", "The highest power factor is sought among the dopings of 10¹⁷ to 10²¹ per cm³ that give the coefficient the carriers' own sign, and leave the Fermi level within 0.5 eV of the gap. At 600 and 900 K it is still rising at one of those limits.", "The remaining notes are on the crystal's structure and ground state.", "The crystal lies 66 meV per atom above another structure of this formula, a measured one (COD 1532721) in space group Pnna.", "Without spin–orbit coupling, a wide gap in r²SCAN of an oxide of Bi is typically within about 10% of the measured edge of absorption."]}, "run_times": {"this_property": ["r²SCAN+SOC single point with band energies, 3 runs (12 atoms, 75 k-points): from 9 s (bands at 39 k-points) to 31 s (bands at 198 k-points) on 16 vCPUs (Intel Xeon), summing to 52 s.", "BoltzTraP2, band interpolation and Boltzmann transport (12 atoms, 7 bands, 233 irreducible k-points): 5 s on 4 vCPUs (AMD EPYC).", "BoltzTraP2, band interpolation and search for valleys (12 atoms, 7 bands, 233 irreducible k-points): 3 s on 4 vCPUs (AMD EPYC).", "Together these used 14 vCPU-minutes."]}}